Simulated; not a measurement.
{"formula": "LaMnO4", "space_group": "P2_1/c", "property": "band gap", "method": {"name": "HSE06, without phonons or spin–orbit coupling", "program": "dft", "known_error": "In our tests on 44 magnetic insulators of 3d metals, HSE06 missed the measured gap, mostly an edge of absorption, by 0.7 eV on average, and was usually too wide."}, "notes": ["HSE06's band edges were sought on its k-mesh, at points where the ground state's bands lie at or near their edges, and where its own levels pointed to a narrower gap. So a place that symmetry doesn't fix is usually taken from those bands, and is only rough.", "Excitations within a partly filled d shell can absorb light far below this gap.", "Coordinates of k are in the reciprocal axes of the conventional cell.", "The remaining notes are on the crystal's structure and ground state.", "r²SCAN+U can choose the wrong magnetic order, or give one to a crystal that really has none."], "caution": "The crystal's structure or ground state is in some doubt; see the notes after the results.", "values": {"band_gap_eV": 2.95, "gap_type": "direct", "valence_top_at": "near k = (0.5, 0.41, 0)", "conduction_bottom_at": "near k = (0.5, 0.41, 0)", "least_direct_gap_eV": 2.95, "sizes_of_the_largest_moments_within_atomic_spheres_μB": {"Mn": 1.57}}, "structure": {"cell": {"a": 6.666, "b": 7.257, "c": 8.381, "beta": 125.89}, "sites": [["La", "4e", 0.1794, 0.1558, 0.2807], ["Mn", "4e", 0.311, 0.6645, 0.1988], ["O", "4e", 0.1043, 0.6598, 0.6102], ["O", "4e", 0.1821, 0.0015, 0.7525], ["O", "4e", 0.3423, 0.6105, 0.0185], ["O", "4e", 0.394, 0.218, 0.1209]], "relaxed_in": "r²SCAN+U (U = 1.7 eV on Mn)", "starting_structure": "a guess, made by putting other elements into another crystal's structure, and relaxing or resizing it with learned potentials"}, "ground_state": {"method": "r²SCAN+U", "program": "dft", "energy_above_hull_meV_per_atom": 61, "band_gap_eV": 1.57, "magnetic_order": "ferromagnetic", "kind_of_order_is_decided_in_this_method": false}, "notes_on_the_results": {"notes": ["Both edges belong to the majority spin.", "The remaining notes are on the crystal's structure and ground state.", "The magnetic order is undecided, since the lowest states are too close to rank with confidence.", "The gap depends on the order: in r²SCAN+U and on the same k-points, another state, with opposed spins and no net moment, has a gap that is 0.28 eV wider."]}, "run_times": {"this_property": ["HSE06 single point with band energies (24 atoms, 24 k-points, bands at 6 k-points, spin-polarised): 70 s on 16 vCPUs (AMD EPYC)."]}}